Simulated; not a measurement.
{"formula": "YSc3Au2", "space_group": "Pmc2_1", "property": "relaxed structure and formation energy", "method": {"name": "r²SCAN", "program": "our DFT code", "known_error": "On alloys and other crystals with few anions or none in our tests, it missed measured formation enthalpies by 0.05 eV per atom and volumes by 1.5% on average. Its competing phases and elements may have used any of our builds. Put on one zero, their energies agreed within 0.13 meV per atom in nine of ten, but about one magnetic run in fifty ended in another state."}, "notes": ["A learned potential took the relaxation's first steps, and DFT finished it. No distortion of lower symmetry was looked for, except any that an order of spins or orbitals brings, so the crystal may be unstable against one.", "The values with spin–orbit coupling rest on a further run, with no atom moved. All the others leave it out. In our tests on six compounds, our DFT code and VASP differed by 0.01 eV per atom on average in the coupling's effect on the formation energy.", "The hull is built from a list of measured and predicted phases of these elements, in the same method. Most of those were relaxed by a learned potential and then loosely by DFT, which in a few left the potential's cell as it was.", "In our tests the cohesive energies of 22 transition metals missed by 0.4 eV per atom on average, and a compound carries its elements' errors in proportion.", "The states at the Fermi level are averaged over about 0.1 eV.", "A label such as Sc1 counts that element's sites, in the structure's order.", "The formation energy is relative to hcp Y (ferromagnetic in r²SCAN, unlike the real metal; the moments lower that metal by about 40 meV per Y atom), hcp Sc (ferromagnetic in r²SCAN, unlike the real metal; the moments lower that metal by about 40 meV per Sc atom) and fcc Au.", "Our list of phases has no other structure of this formula, so none was compared."], "values": {"formation_energy_eV_per_atom": -0.713, "energy_above_hull_meV_per_atom": 12, "cohesive_energy_eV_per_atom": 4.55, "band_gap_eV": 0.0, "states_at_fermi_level_per_eV_per_atom": 0.64, "unenhanced_sommerfeld_coefficient_mJ_per_K2_per_mol_of_atoms": 1.5, "density_g_per_cm3": 7.58, "volume_Å3_per_atom": 22.54, "magnetic_order": "none", "formation_energy_with_spin_orbit_eV_per_atom": -0.756, "band_gap_with_spin_orbit_eV": 0.0, "states_at_fermi_level_with_spin_orbit_per_eV_per_atom": 0.57, "dimensions_of_bonding": 3, "is_polar": true, "nearest_neighbours_Å": {"Sc–Au": 2.7, "Y–Au": 2.88}, "neighbours": {"Y": "5 Au (1 at 2.88, 2 at 3.06 and 2 at 3.41 Å), 6 Sc (3 at 3.35, 2 at 3.41 and 1 at 3.52 Å) and 2 Y at 3.61 Å", "Sc1": "4 Au (1 at 2.70, 1 at 2.72 and 2 at 2.88 Å), 6 Sc (2 at 3.28, 2 at 3.36 and 2 at 3.37 Å) and 2 Y at 3.35 and 3.52 Å", "Sc2": "4 Au (1 at 2.72, 2 at 2.86 and 1 at 2.89 Å), 4 Sc (1 at 3.30, 2 at 3.36 and 1 at 3.39 Å) and 4 Y (2 at 3.35 and 2 at 3.41 Å)", "Sc3": "5 Au (1 at 2.82, 2 at 3.07 and 2 at 3.35 Å) and 8 Sc at 3.28 to 3.60 Å", "Au1": "8 Sc at 2.70 to 3.35 Å and 1 Y at 2.88 Å", "Au2": "5 Sc at 2.72 to 2.89 Å and 4 Y (2 at 3.06 and 2 at 3.41 Å)"}, "lowest_mixture_of_other_formulas": [{"formula": "Sc2Au", "space_group": "Pnma", "share_of_atoms": 0.5, "formation_energy_eV_per_atom": -0.715, "structure_is_from": "the Materials Project"}, {"formula": "YScAu", "space_group": "Pnma", "share_of_atoms": 0.5, "formation_energy_eV_per_atom": -0.734, "structure_is_by_analogy": true}], "energy_above_that_mixture_meV_per_atom": 12}, "structure": {"cell": {"a": 4.71, "b": 8.415, "c": 6.825}, "sites": [["Y", "2a", 0, 0.0701, 0], ["Sc", "2a", 0, 0.3338, 0.3684], ["Sc", "2b", 0.5, 0.1794, 0.6642], ["Sc", "2b", 0.5, 0.4316, 0.0353], ["Au", "2a", 0, 0.3538, 0.7632], ["Au", "2b", 0.5, 0.1542, 0.267]], "relaxed_in": "r²SCAN", "before_relaxation": {"source": "a calculated one from the Alexandria database", "space_group": "Pmc2_1", "cell": {"a": 4.72, "b": 8.474, "c": 6.835}, "sites": [["Y", "2a", 0, 0.068, 0], ["Sc", "2a", 0, 0.332, 0.3676], ["Sc", "2b", 0.5, 0.1809, 0.6669], ["Sc", "2b", 0.5, 0.4332, 0.036], ["Au", "2a", 0, 0.3554, 0.7657], ["Au", "2b", 0.5, 0.1532, 0.2671]]}}, "notes_on_the_results": {"notes": ["The relaxed crystal is itself among the listed phases, one from Alexandria.", "No lower state came from starting with parallel spins."]}, "run_times": {"relaxation_and_ground_state": ["The learned potential PET-MAD, first guess at the structure, which DFT may not use (12 atoms): 9 s on 4 vCPUs (AMD EPYC).", "Our DFT code, r²SCAN single point, 4 runs (12 atoms): from 16 s (120 k-points, light settings) to 40 s (54 k-points, spin-polarised) on 4 vCPUs (AMD EPYC), summing to 2.1 min.", "Our DFT code, r²SCAN single point (12 atoms, 324 k-points): 15 s on 16 vCPUs (AMD EPYC).", "Our DFT code, r²SCAN relaxation (12 atoms, 144 k-points, 5 steps): 23 s on 16 vCPUs (AMD EPYC).", "Our DFT code, r²SCAN single point with band energies (12 atoms, 168 k-points, bands at 170 k-points): 13 s on 16 vCPUs (AMD EPYC).", "Our DFT code, r²SCAN single point with density of states (12 atoms, 90 k-points, 720-point k-mesh for the density of states): 15 s on 16 vCPUs (AMD EPYC).", "Our DFT code, r²SCAN+SOC single point with density of states (12 atoms, 90 k-points, 720-point k-mesh for the density of states): 63 s on 16 vCPUs (AMD EPYC).", "Together these used 43 vCPU-minutes."]}}